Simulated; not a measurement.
{"formula": "Sr4InSi", "space_group": "C2/c", "property": "orbital make-up of the electronic states", "method": {"name": "r²SCAN, with Löwdin's projections of the states", "program": "our DFT code", "known_error": "In our tests on 61 crystals, our DFT code and VASP agreed within 0.05 eV on a centre and 1 point on a share nine times in ten, but another choice of orbitals often changes a share by 10 to 60% of itself, and typically moves a centre by 0.1 eV, or by 0.3 for an early metal's d and 0.7 for a metal's p."}, "notes": ["Our DFT code projects the states on free atoms' orbitals, made orthogonal by Löwdin's method, and our own script averages over energy, so counts and shares are approximate.", "A shell's centre is the mean energy of the middle 80% of its filled states, over all its element's atoms, and its marks are the means around their 10% and 90% points. Its count includes its share of the bonds, so a formally empty shell has one too.", "Energies are from the Fermi level, and states are counted down to −17 eV. A shell may have gaps between its marks, so its centre is a mean and needn't be a level. Weight in a distant band can pull a mark far out, and the centre too.", "Densities of states are of both spins, and are converged to about 5%, except beside narrow peaks and in dips. Those at the Fermi level are averaged over about 0.1 eV, so beside a steep edge they take in its tail.", "The rest of the states lies in shells that aren't named, such as most elements' outer s, or in no orbital, as between the atoms. Most metals' empty p shells aren't projected on, so their neighbours' counts and shares take in part of that weight.", "The empty d shell of Sr is projected on for the shares, and not for the counts.", "The d shell of Sr is wide enough to take in part of the neighbours' states, so its weight at the Fermi level can be too high.", "These states are calculated without spin–orbit coupling, which would split In 5p."], "caution": "The crystal's structure or ground state is in some doubt; see the notes after the results.", "structure": {"cell": {"a": 9.482, "b": 14.61, "c": 6.903, "beta": 105.87}, "sites": [["Sr", "8f", 0.1089, 0.1682, 0.0394], ["Sr", "8f", 0.2076, 0.429, 0.4072], ["In", "4e", 0, 0.6356, 0.25], ["Si", "4e", 0, 0.0011, 0.25]], "relaxed_in": "r²SCAN", "starting_structure": "a calculated one from the Alexandria database"}, "values": {"filled_shells": {"In 5s": {"electrons_per_atom": 1.7, "centre_eV": -4.92, "lower_mark_eV": -5.2, "upper_mark_eV": -3.4}, "In 5p": {"electrons_per_atom": 3.6, "centre_eV": -0.67, "lower_mark_eV": -1.8, "upper_mark_eV": -0.2}, "Si 3p": {"electrons_per_atom": 4.0, "centre_eV": -1.43, "lower_mark_eV": -2.4, "upper_mark_eV": -0.5}}, "states_at_the_fermi_level_per_eV_per_atom": 0.33, "mean_states_per_eV_per_atom_in_ranges_from_the_fermi_level": {"−1.5 to 0 eV": 0.82, "−0.3 to 0 eV": 0.76, "0 to 0.3 eV": 0.19, "0 to 1.5 eV": 0.63}, "shares_at_the_fermi_level_percent": {"Sr 4d": 41, "In 5p": 36, "Si 3p": 15, "the rest": 7}, "states_at_the_fermi_level_per_eV_per_atom_of_its_element": {"Sr 4d": 0.2, "In 5s": 0.006, "In 5p": 0.72, "Si 3p": 0.3}}, "ground_state": {"method": "r²SCAN", "program": "our DFT code", "energy_above_hull_meV_per_atom": 65, "magnetic_order": "ferromagnetic", "kind_of_order_is_decided_in_this_method": false}, "notes_on_the_results": {"notes": ["Within 1.5 eV of the Fermi level the density of states, per eV and atom and averaged over about 0.1 eV, is highest (1.10) at −0.45 eV. It stays above half of that from −1.33 to −0.08 eV. Within 1.5 eV of the Fermi level it is lowest (0.13) at +0.20 eV.", "The remaining notes are on the crystal's structure and ground state.", "The magnetic order is undecided, since a rougher run with opposed spins, which are slight within the atomic spheres, ended near or below parallel spins and wasn't followed up. DFT often gives a metal weak moments that the real one lacks, so this one's may not be real."]}, "run_times": {"this_property": ["Our DFT code, r²SCAN single point with density of states, 2 runs (12 atoms, 150 k-points, 810-point k-mesh for the density of states, spin-polarised): 3.0 min each on 16 vCPUs (AMD EPYC).", "Of these, the runs added for the analysis of the shells (methods run: r²SCAN) used 48 vCPU-minutes.", "Of these, the runs added for the analysis of the Fermi level (methods run: r²SCAN) used 49 vCPU-minutes.", "A calculation may also rest on runs that weren't added for it."]}}